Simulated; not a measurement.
{"formula": "GaV2O5", "space_group": "C2/c", "property": "lattice thermal conductivity", "of": {"temperature_K": 300}, "method": {"name": "the phonons' Boltzmann equation with three-phonon, four-phonon and isotope scattering but none by spins, and wave-like tunnelling between branches, on forces from r²SCAN+U", "program": "The DFT code, phono3py 4.13 and FourPhonon 1.3, with our own scripts for the force constants", "known_error": "In our test of r²SCAN near 300 K on 44 crystals that are bonded in three dimensions, it lay typically 13% above single crystals' measured values and 50% above polycrystals', and one in ten was off by a factor of 2. None of those was a metal or a magnet, or held hydrogen."}, "notes": ["The crystal is taken as perfectly ordered, and any mixing of its elements on one kind of site, as in a solid solution, would usually lower the conductivity, and greatly if their masses differ widely.", "The conductivity is a mean over directions, for the perfect lattice as it is at 0 K, whether or not that survives to this temperature.", "The force constants were fitted to the forces in 86 randomly displaced supercells, with Born charges found by perturbation theory with PBEsol+U, on the crystal as relaxed in that, with a U of 2.4 eV on V.", "The forces are those of the antiferromagnetic state that was calculated, at 0 K. Heat that the spins carry is left out, and so is their scattering of phonons. That scattering would lower the lattice's part, above all where the spins are disordered. In our test at 300 K, MnF₂, MnO and MnTe, and NiO and Fe₂O₃ with a U, came out at 0.7 to 1.4 times their measured conductivities, but Cr₂O₃ at 3.4 times.", "The strongest bonds set the cubic forces' share, which says little of a loosely held atom.", "The carriers' medians are weighted by the heat that each mode carries, and that of the free path needn't be the product of the other two. These medians follow whichever modes still carry the heat, so more scattering can raise them.", "The carriers' speed along a direction is only its part that way, and the figures that name no direction are of the mean.", "Branches are counted from the lowest at each wavevector.", "The phonons' mesh has 490 wavevectors, and a listed mode's share of the heat is that of all its equivalent wavevectors together. The modes nearest Γ also stand for the longer waves that the mesh misses, so their shares, and those of the lowest frequencies, depend on the mesh. The four-phonon rates are sampled at random, so the lifetime and share of a mode that is scattered mostly that way can be far off.", "Tunnelling between branches is in the conductivity, and is left out of the shares of the heat and of the medians.", "An element's sites are numbered in the order in which the structure lists them.", "The heat capacity and the diffusivity too are the vibrations' alone.", "Wavevectors q are in the reciprocal axes of the conventional cell.", "The remaining notes are on the crystal's structure and ground state.", "In our tests on oxides, the gap in r²SCAN with a U missed measured ones by 0.5 eV on average, and was about as often too wide as too narrow.", "r²SCAN+U can choose the wrong magnetic order, or give one to a crystal that really has none."], "values": {"conductivity_W_per_m_K": 3.5, "conductivity_by_axis_W_per_m_K": {"a": 4.5, "b": 3.9, "c": 3.1}, "principal_conductivities_W_per_m_K": [2.0, 3.9, 4.5], "isotopically_pure_conductivity_W_per_m_K": 3.5, "conductivity_in_100_nm_grains_W_per_m_K": 3.1, "conductivity_by_axis_within_one_100_nm_grain_W_per_m_K": {"a": 3.9, "b": 3.5, "c": 2.6}, "frequency_below_which_heat_is_carried_in_100_nm_grains_cm-1": {"50%": 106, "90%": 285}, "percent_of_heat_by_the_lowest_three_branches_in_100_nm_grains": 46, "lattice_thermal_diffusivity_mm2_per_s": 1.3, "isochoric_heat_capacity_MJ_per_m3_K": 2.6, "heat_carriers": {"median_free_path_nm": 5.1, "median_speed_km_per_s": 3.2, "median_lifetime_ps": 1.8, "percent_of_heat_capacity_that_carries_half_the_heat": 2.8}, "heat_carriers_along_the_best_direction": {"median_speed_km_per_s": 2.5, "median_lifetime_ps": 1.7, "percent_of_heat_capacity_that_carries_half_the_heat": 1.8}, "heat_carriers_along_the_worst_direction": {"median_speed_km_per_s": 1.9, "median_lifetime_ps": 2.4, "percent_of_heat_capacity_that_carries_half_the_heat": 0.81}, "frequency_below_which_heat_is_carried_cm-1": {"50%": 93, "90%": 266}, "percent_of_heat_by_frequency_cm-1": {"0 to 50": 20, "50 to 100": 33, "100 to 150": 17, "150 to 200": 11, "200 to 250": 7, "250 to 300": 4, "300 to 350": 2, "350 to 400": 2, "over 400": 4}, "percent_of_heat_by_branch": {"1": 15, "2": 25, "3": 11, "4": 11, "5": 3, "6": 3, "7 to 48": 32}, "modes_that_carry_the_most_heat": [{"branch": 2, "at": "q = (1/7, 0, −1/7)", "equivalent_wavevectors": 2, "frequency_cm-1": 35, "speed_km_per_s": 4.8, "lifetime_ps": 35, "percent_of_heat": 4.3}, {"branch": 4, "at": "q = (0, 1/5, 0)", "equivalent_wavevectors": 2, "frequency_cm-1": 62, "speed_km_per_s": 7.0, "lifetime_ps": 8.3, "percent_of_heat": 2.9}, {"branch": 1, "at": "q = (1/7, 1/5, −1/7)", "equivalent_wavevectors": 4, "frequency_cm-1": 40, "speed_km_per_s": 3.5, "lifetime_ps": 14, "percent_of_heat": 1.9}, {"branch": 2, "at": "q = (0, 0, 1/7)", "equivalent_wavevectors": 2, "frequency_cm-1": 30, "speed_km_per_s": 3.8, "lifetime_ps": 24, "percent_of_heat": 1.9}, {"branch": 2, "at": "q = (1/7, 0, 0)", "equivalent_wavevectors": 2, "frequency_cm-1": 33, "speed_km_per_s": 4.6, "lifetime_ps": 17, "percent_of_heat": 1.9}, {"branch": 1, "at": "q = (0, 1/5, 1/7)", "equivalent_wavevectors": 4, "frequency_cm-1": 42, "speed_km_per_s": 3.6, "lifetime_ps": 11, "percent_of_heat": 1.6}, {"branch": 2, "at": "q = (0, 1/5, 1/7)", "equivalent_wavevectors": 4, "frequency_cm-1": 51, "speed_km_per_s": 4.2, "lifetime_ps": 6.8, "percent_of_heat": 1.3}, {"branch": 4, "at": "q = (1/7, 1/5, 0)", "equivalent_wavevectors": 4, "frequency_cm-1": 85, "speed_km_per_s": 6.2, "lifetime_ps": 2.8, "percent_of_heat": 1.1}], "heat_capacity_weighted_anharmonic_linewidth_percent_of_frequency": 3.9, "cubic_forces_at_classical_thermal_displacements_percent_of_harmonic": 16, "four_phonon_percent_of_heat_carrying_phonons_scattering": 17, "tunnelling_percent_of_conductivity": 20}, "structure": {"cell": {"a": 7.597, "b": 7.853, "c": 7.428, "beta": 121.1}, "sites": [["Ga", "4e", 0, 0.3705, 0.25], ["V", "4a", 0, 0, 0], ["V", "4c", 0.25, 0.25, 0], ["O", "4e", 0, 0.8911, 0.25], ["O", "8f", 0.0363, 0.2452, 0.0691], ["O", "8f", 0.2189, 0.488, 0.8883]], "relaxed_in": "r²SCAN+U (U = 1 eV on V)", "starting_structure": "a calculated one from the Alexandria database"}, "ground_state": {"method": "r²SCAN+U", "program": "dft", "energy_above_hull_meV_per_atom": 112, "magnetic_order": "antiferromagnetic"}, "notes_on_the_results": {"notes": ["The direction of the lowest principal value lies 9° from the normal to a and b.", "The conductivity would be 20% higher without four-phonon scattering, and 2% lower in the relaxation-time approximation.", "Our own correction for the longest sound waves, which phono3py's mesh samples poorly, gives 9% of the conductivity.", "The grains' walls are taken to scatter every phonon. The conductivity in grains includes 0.71 W/(m K) of tunnelling, which was calculated again with the walls' scattering added to the modes' widths. The values by axis within one grain include tunnelling.", "Tunnelling isn't calculated again for the mean values without four-phonon scattering and with one isotope of each element, but is held at 0.70 W/(m K).", "By the fitted force constants, the lowest optical mode at Γ is 33 cm⁻¹, with 56% of its kinetic energy on V (43% on V1 and 14% on V2) and 40% on O (21% on O3 and 17% on O2); and the lowest mode of the waves that double the cell, at q = (1/2, 1/2, 0), is 53 cm⁻¹, with 55% of its kinetic energy on V (44% on V1 and 10% on V2) and 37% on O (24% on O2 and 11% on O3). Under 40 cm⁻¹ the fit can be off by tens of cm⁻¹, and can hide a weak instability. A mode can be low because its atoms are heavy, so these shares needn't show which atom is held most loosely. But a separate calculation by frozen waves gave 39 cm⁻¹ for the lowest mode of the waves that double the cell. So at least one of the two calculations is off there, and the conductivity may be too.", "A separate calculation of its harmonic spectrum, by frozen waves, found no imaginary mode at its own wavevectors.", "The remaining notes are on the crystal's structure and ground state.", "Another structure of this formula, one from the Materials Project in space group P-1, lies 111 meV per atom below the crystal."]}, "run_times": {"this_property": ["Drawing of randomly displaced supercells: 3 s on 4 vCPUs (Intel Xeon).", "r²SCAN+U single point, 90 runs (spin-polarised): from 23 s (48 atoms, 12 k-points) to 3.8 min (80 atoms, 30 k-points) on 16 vCPUs, summing to 88 min.", "PBEsol+U single point, 4 runs (16 atoms, spin-polarised): from 8 s (32 k-points, light settings) to 16 s (45 k-points) on 4 vCPUs (AMD EPYC), summing to 47 s.", "PBEsol+U single point, 2 runs (16 atoms, spin-polarised): 20 s (256 k-points) and 23 s (200 k-points) on 16 vCPUs.", "PBEsol+U search for the lowest filling of the orbitals, 2 runs (16 atoms, 18 k-points, spin-polarised, light settings): 8 s to 1.9 min each on 4 vCPUs.", "PBEsol+U relaxation (16 atoms, 100 k-points, spin-polarised, 7 steps): 24 s on 16 vCPUs (AMD EPYC).", "PBEsol+U single point with band energies, 2 runs (16 atoms, 200 k-points, spin-polarised): 17 s (bands at 22 k-points) and 34 s (bands at 307 k-points) on 16 vCPUs (AMD EPYC).", "PBEsol+U DFPT permittivity and Born charges with their ground state (16 atoms, 128 k-points, further k-points of its own for the field's response, spin-polarised): 2.6 min on 16 vCPUs (AMD EPYC).", "phono3py and FourPhonon, phonon Boltzmann transport with three-phonon scattering and randomly sampled four-phonon processes, after a fit of force constants to given forces (16 atoms, 490 three-phonon q-points): 6.6 min on 16 vCPUs (Intel Xeon).", "Together these used 26 vCPU-hours."]}}